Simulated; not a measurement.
{"formula": "ScIn2VO6", "space_group": "R3", "property": "magnetocrystalline anisotropy and orbital moments", "method": {"name": "r²SCAN with spin–orbit coupling, in the projected form, by second variation", "program": "dft", "known_error": "Our tests hardly cover such a crystal, and so don't give its error. r²SCAN has no unique form for spins that can tilt. On 60 random magnets with small cells, in the DFT code but with older PAW data and coarser k-meshes, the spin–orbit part in its multicollinear form, which we trust less, differed from the projected form's by a median of 21%, and had the other sign for 6. In the projected form, second variation came within 10% of self-consistent runs for 56 of the 58 of those that had both."}, "notes": ["These values belong to the calculated collinear order, which may well not be the real one, and another order would have others.", "Spin–orbit coupling is added to the collinear state by second variation. In r²SCAN the spin moments within atomic spheres are V ±1.53 μB. This calculation leaves out the U, so its moments and gap differ from the ground state's. Without spin–orbit coupling, and on a rough k-mesh, the gap is about 0.9 eV.", "The anisotropy is for 0 K, and includes the dipolar energy. We haven't tested the orbital moments against measurements.", "The remaining notes are on the crystal's structure and ground state.", "In our tests on oxides, the gap in r²SCAN with a U missed measured ones by 0.5 eV on average, and was about as often too wide as too narrow.", "r²SCAN+U can choose the wrong magnetic order, or give one to a crystal that really has none."], "caution": "Some of these results are doubtful; see the notes after them.", "structure": {"cell": {"a": 5.355, "c": 14.255}, "sites": [["Sc", "3a", 0, 0, 0], ["In", "3a", 0, 0, 0.2131], ["In", "3a", 0, 0, 0.7173], ["V", "3a", 0, 0, 0.5044], ["O", "9b", 0.015, 0.3774, 0.7698], ["O", "9b", 0.0203, 0.7165, 0.6004]], "relaxed_in": "r²SCAN+U (U = 1 eV on V)", "starting_structure": "a calculated one from the Alexandria database"}, "values": {"anisotropy_constant_MJ_per_m3": -0.14, "anisotropy_energy_meV_per_magnetic_atom": -0.1, "easy_plane_at_right_angles_to": "[−0.08 −0.03 1]", "direction_is_clear_of_the_known_error": null, "orbital_moments_μB": {"spins along [−0.08 −0.03 1]": {"V": -0.026}, "spins along [0.11 1 0]": {"V": -0.035}}}, "ground_state": {"method": "r²SCAN+U", "program": "dft", "energy_above_hull_meV_per_atom": 54, "magnetic_order": "antiferromagnetic"}, "notes_on_the_results": {"notes": ["In the calculated order, spins are opposed in 2/3 of the V–V pairs at 5.35 Å and in 2/3 at 5.67 Å. The real crystal's pattern can be another.", "These values may be far off, even in sign, since it is an insulator whose V has 2 of one spin's d orbitals, and none of the other's, over 80% full.", "The spins come out lying in the plane at right angles to [−0.08 −0.03 1]. Along [−0.08 −0.03 1] they cost 0.102 meV per magnetic atom more, so K = −0.139 MJ/m³. In our tests on insulators semilocal functionals have missed by as much as this K, so which direction is easiest is in some doubt. The order has less symmetry than the crystal, and this is for the domain whose spins are reversed by the shortest step along [110] and kept by that along b.", "In meV per magnetic atom, the energy along [0.11 1 0] less that along [−0.08 −0.03 1] is made of −0.099 from spin–orbit coupling in second variation and −0.003 from the dipolar fields between the atoms (without a sample's shape). Half the change in each element's spin–orbit energy is Sc +0.001, In +0.008, V −0.102, O −0.005. That splits what two elements cause together equally between them, and would add up to the first part if second order were exact.", "Orbital moments are means over a site's atoms, projected on orthogonalised (Löwdin) atomic orbitals, in second variation, and positive where parallel to the atom's spin.", "The dipolar part is summed over the spin density of the run without spin–orbit coupling. It leaves out each atom's field on itself, taking an atom to be all the points that lie nearest to it. With touching spheres as the atoms, it would be −0.006 meV per magnetic atom, in place of −0.003.", "In its projected form, r²SCAN sees the spin density only along the direction that is being tested, so a tilt of the spins away from that direction has no exchange field.", "The finest k-mesh has 512 points, with a smearing of 0.05 eV. The directions are compared by their free energies at that smearing. The PAW data and the cutoff, of 594 eV, are the defaults of the DFT code."]}, "run_times": {"this_property": ["r²SCAN single point, 2 runs (20 atoms, spin-polarised): 59 s (64 k-points) and 1.8 min (48 k-points) on 8 vCPUs (Intel Xeon).", "NumPy and SciPy, dipolar sum over the spin density: 8 s on 8 vCPUs (Intel Xeon).", "r²SCAN single point with force-theorem magnetic anisotropy, continued from the converged state, 2 runs (20 atoms, 64 k-points, spin-polarised): 86 s and 7.9 min (512-point k-mesh for the non-self-consistent bands) on 8 vCPUs (Intel Xeon).", "Together these used 98 vCPU-minutes."]}}